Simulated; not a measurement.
{"formula": "RbYO2", "space_group": "R-3m", "property": "point defect", "of": {"defect": "interstitial H"}, "method": {"name": "HSE06 supercell at one k-point, with the atoms held where r²SCAN left them after a search in PBEsol, and corrected for its size", "program": "VASP 6.6.1, with our DFT code for the band gap and the permittivities, and pydefect 0.10.1 for the correction", "known_error": "Hydrogen's levels were 0.09 eV from measured ones on average in eight semiconductors, though in wide gaps it came out deep where a shallow state is also seen."}, "notes": ["Charges from +1 to −1 were calculated, in a supercell of 48 atoms whose images lie 9.7 Å apart. There, at one mean-value k-point, away from Γ, VASP relaxed ten defect structures with PBEsol, and then, with r²SCAN, the best at each charge that the defect held. A relaxation stops, often at its first step in the second functional, once it is predicted to gain under 4 meV more in the first or 8 meV in the second, and that gain is counted. One that runs out of steps may have up to 50 meV left. The size correction (after Kumagai and Oba) uses a static permittivity of 9.9 to 16.1 by axis.", "Only its likeliest places were calculated, so a lower one may have been missed. Only the nearest neighbours are listed, so longer bonds may be left out.", "The remaining notes are on the crystal's structure and ground state.", "The gap in r²SCAN is typically 20 to 30% too narrow, by our tests."], "caution": "Some of these results are doubtful; see the notes after them.", "structure": {"cell": {"a": 3.482, "c": 19.517}, "sites": [["Rb", "3a", 0, 0, 0], ["Y", "3b", 0, 0, 0.5], ["O", "6c", 0, 0, 0.2253]], "relaxed_in": "r²SCAN", "starting_structure": "a calculated one from the Materials Project"}, "values": {"host_band_gap_eV": 5.16, "stable_charges": [1, -1], "transition_levels": [{"charges": "+1/-1", "above_valence_band_eV": 3.72, "below_conduction_band_eV": 1.44}]}, "ground_state": {"method": "r²SCAN", "program": "our DFT code", "energy_above_hull_meV_per_atom": 0, "magnetic_order": "none"}, "notes_on_the_results": {"notes": ["VASP then ran HSE06 on four of the defect's structures and on the perfect cell, with the atoms held. Those are the states that were stable in r²SCAN or might become so, and the hybrid hasn't tested any other charge. The valence-band top is the perfect cell's highest level, moved by r²SCAN's step from its k-point to the true top, and the gap of 5.2 eV is HSE06's by our DFT code.", "As the Fermi level rises through the gap, the defect's charge goes from +1 to −1. (+1/−1) lies 3.72 eV above the valence-band top and 1.44 eV below the conduction-band bottom. It takes more than one electron at once (negative U), and there the charge 0 lies 1.39 eV higher.", "Counting from the valence-band top, the study from r²SCAN's energies, in the same gap, has (+1/−1) at 3.64 eV.", "At a charge of +1, it has 1 O at 0.96 Å. At a charge of −1, it has 1 Y at 2.01 Å and 3 Rb at 2.32 to 2.36 Å.", "HSE06 often makes so wide a gap too narrow, by a few tenths of an eV or, in the widest, by over 2 eV, so levels may lie further from one edge or both than is given, and one just inside the true gap may be missed.", "Another form of this crystal is 2 meV per atom lower, so this one may be unstable to a distortion that this supercell can't hold."]}, "run_times": {"this_property": ["Our DFT code, r²SCAN single point (4 atoms, 196 k-points): 5 s on 4 vCPUs (AMD EPYC).", "Our DFT code, HSE06 single point with band energies (4 atoms, 81 k-points, bands at 2 k-points): 13 s on 16 vCPUs (AMD EPYC).", "Our DFT code, r²SCAN single point with band energies (4 atoms, 432 k-points, bands at 4 k-points): 6 s on 4 vCPUs (AMD EPYC).", "Our DFT code, r²SCAN DFPT Γ-point phonons, permittivity and Born charges with their ground state (4 atoms, 196 k-points, further k-points of its own for the field's response): 11 s on 4 vCPUs (AMD EPYC 9R45).", "pydefect, finite-size charge corrections, 15 runs: 2 to 3 s each on 4 vCPUs, summing to 32 s.", "Its runs, timed or not, include those on the perfect crystal, and the semilocal search for the defect's structures."]}}